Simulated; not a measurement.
{"formula": "Zr5TiCo6", "space_group": "C2/m", "property": "altermagnetism and spin splitting", "method": {"name": "r²SCAN", "program": "dft", "known_error": "Its classing of a given order agreed with a second analysis for all 137 antiferromagnets in our tests, so it is as sure as the calculated order and structure."}, "notes": ["The remaining notes are on the crystal's structure and ground state.", "r²SCAN puts the magnetic metals Cr, Fe and Co too low in energy beside many of their compounds, so one that has been made can seem unstable, most of all where that element is among its competing phases.", "r²SCAN can give a metal moments that are too large, or that the real one lacks, and can choose the wrong order."], "values": {"is_altermagnet": false, "largest_spin_moment_within_a_sphere_μB": 1.23}, "structure": {"cell": {"a": 14.605, "b": 4.191, "c": 6.337, "beta": 102.57}, "sites": [["Zr", "2a", 0, 0, 0], ["Zr", "4i", 0.3254, 0, 0.9119], ["Zr", "4i", 0.3295, 0, 0.415], ["Ti", "2c", 0, 0, 0.5], ["Co", "4i", 0.1392, 0, 0.3262], ["Co", "4i", 0.1395, 0, 0.8137], ["Co", "4i", 0.4999, 0, 0.2659]], "relaxed_in": "r²SCAN", "starting_structure": "a calculated one from the Alexandria database"}, "ground_state": {"method": "r²SCAN", "program": "dft", "energy_above_hull_meV_per_atom": 70, "magnetic_order": "antiferromagnetic"}, "notes_on_the_results": {"notes": ["In the calculated order, spins are parallel out to 3.97 Å, and opposed in all of the Co1–Co1 pairs at 4.08 Å and in all of the Co1–Co2 pairs at 4.11 Å. An element's sites are numbered as they come in the structure. The real crystal's pattern can be another.", "It isn't an altermagnet, since a translation takes one spin's atoms to the other's, which makes the two spins' bands the same at every k-point. None of the orders that were searched is one."]}}